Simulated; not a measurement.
{"formula": "Sc2Mg5In", "space_group": "Amm2", "property": "orbital make-up of the electronic states", "method": {"name": "r²SCAN, with Löwdin's projections of the states", "program": "our DFT code", "known_error": "In our tests on 61 crystals, our DFT code and VASP agreed within 0.05 eV on a centre and 1 point on a share nine times in ten, but another choice of orbitals often changes a share by 10 to 60% of itself, and typically moves a centre by 0.1 eV, or by 0.3 for an early metal's d and 0.7 for a metal's p."}, "notes": ["Our DFT code projects the states on free atoms' orbitals, made orthogonal by Löwdin's method, and our own script averages over energy, so counts and shares are approximate.", "A shell's centre is the mean energy of the middle 80% of its filled states, over all its element's atoms, and its marks are the means around their 10% and 90% points. Its count includes its share of the bonds, so a formally empty shell has one too.", "Energies are from the Fermi level, and states are counted down to −17 eV. A shell may have gaps between its marks, so its centre is a mean and needn't be a level. Weight in a distant band can pull a mark far out, and the centre too.", "Densities of states are of both spins, and are converged to about 5%, except beside narrow peaks and in dips. Those at the Fermi level are averaged over about 0.1 eV, so beside a steep edge they take in its tail.", "The rest of the states lies in shells that aren't named, such as most elements' outer s, or in no orbital, as between the atoms. Most metals' empty p shells aren't projected on, so their neighbours' counts and shares take in part of that weight.", "The d shell of Sc is wide enough to take in part of the neighbours' states, so its weight in the filled states and at the Fermi level can be too high.", "These states are calculated without spin–orbit coupling, which would split In 5p."], "values": {"filled_shells": {"Sc 3d": {"electrons_per_atom": 2.2, "centre_eV": -1.07, "lower_mark_eV": -3.1, "upper_mark_eV": -0.2}, "In 5s": {"electrons_per_atom": 1.5, "centre_eV": -5.82, "lower_mark_eV": -7.2, "upper_mark_eV": -2.7}, "In 5p": {"electrons_per_atom": 3.4, "centre_eV": -2.35, "lower_mark_eV": -4.6, "upper_mark_eV": -0.6}}, "states_at_the_fermi_level_per_eV_per_atom": 0.58, "mean_states_per_eV_per_atom_in_ranges_from_the_fermi_level": {"−1.5 to 0 eV": 0.59, "−0.3 to 0 eV": 0.59, "0 to 0.3 eV": 0.57, "0 to 1.5 eV": 0.69}, "shares_at_the_fermi_level_percent": {"Sc 3d": 62, "In 5p": 6, "the rest": 32}, "states_at_the_fermi_level_per_eV_per_atom_of_its_element": {"Sc 3d": 1.44, "In 5s": 0.011, "In 5p": 0.28}}, "structure": {"cell": {"a": 5.04, "b": 6.276, "c": 11.298}, "sites": [["Sc", "2a", 0, 0, 0], ["Sc", "2b", 0.5, 0, 0.3488], ["Mg", "2a", 0, 0, 0.5087], ["Mg", "4d", 0, 0.2455, 0.253], ["Mg", "4e", 0.5, 0.2497, 0.5967], ["In", "2b", 0.5, 0, 0.847]], "relaxed_in": "r²SCAN", "starting_structure": "a calculated one from the Open Quantum Materials Database"}, "ground_state": {"method": "r²SCAN", "program": "our DFT code", "energy_above_hull_meV_per_atom": 24, "magnetic_order": "none"}, "notes_on_the_results": {"notes": ["Within 1.5 eV of the Fermi level the density of states, per eV and atom and averaged over about 0.1 eV, is highest (1.11) at +1.30 eV. Within 1.5 eV of the Fermi level it is lowest (0.49) at −1.25 eV."]}, "run_times": {"this_property": ["Our DFT code, r²SCAN single point with density of states (8 atoms, 7×7×7 k-mesh, 1,872-point k-mesh for the density of states): 29 s on 16 vCPUs (AMD EPYC)."]}}